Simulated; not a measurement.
{"formula": "Si3C", "space_group": "P-4m2", "property": "surface energy and work function", "of": {"face": "(0 0 1)", "terminations": ["Si, with Si at 1.49 Å and C at 2.50 Å beneath it as cut", "Si, with C at 1.02 Å beneath it as cut"]}, "method": {"name": "r²SCAN on a slab", "program": "dft", "known_error": "In our r²SCAN tests, work functions were 0.2 eV too low on average and up to 0.7 (37 faces of 16 crystals), and five elements' mean surface energies within 21% of measurement; compounds' are untested."}, "notes": ["The surface stress is rough: in our test on one face of a metal, it went from 0.8 to 1.9 N/m with the mesh and the thickness.", "The cut breaks 17.0 Si–Si (2.27 Å) bonds per nm², for the two new faces together.", "The slab's two sides differ, so its energy and stress are their means, and any pair of numbers is in the order of the terminations.", "The slab is bare and stoichiometric. A learned potential (PET-OMat) chose its cut and starting positions, from which r²SCAN relaxed it, with its middle held. A reconstruction may have been missed, and no other thickness was tried."], "values": {"mean_surface_energy_J_per_m2": 1.81, "work_function_eV": [5.81, 4.67], "mean_tensile_surface_stress_averaged_over_directions_N_per_m": 5.6, "outer_atoms_move_out_from_slab_middle_A": [{"Si": 0.27}, {"Si": {"least": -0.38, "greatest": 0.04}}]}, "structure": {"cell": {"a": 3.429, "c": 5}, "sites": [["Si", "1a", 0, 0, 0], ["Si", "2g", 0, 0.5, 0.297], ["C", "1c", 0.5, 0.5, 0.5]], "relaxed_in": "r²SCAN", "starting_structure": "an ordered model of a disordered alloy, made by putting other elements into a structure from the Materials Project or the Crystallography Open Database and relaxing it with the learned potential PET-OMat", "slab": {"atoms": 24, "thickness_A": 15.0, "surface_cell": {"a": 3.43, "b": 6.86, "gamma": 90.0}}}, "ground_state": {"method": "r²SCAN", "program": "dft", "energy_above_hull_meV_per_atom": 412, "magnetic_order": "none"}, "notes_on_the_results": {"notes": ["Relaxing doubles the face's cell."]}, "run_times": {"this_property": ["The learned potential PET-OMat, first guess at the structure, which DFT may not use (4 atoms): 13 s on 4 vCPUs (AMD EPYC).", "The learned potential PET-OMat, screening and relaxations of candidate slabs, 3 runs (at most 112 atoms): from 36 s (1 face) to 3.4 min (12 faces) on 16 vCPUs, summing to 4.7 min.", "r²SCAN relaxation in a fixed cell, 4 runs (cell with vacuum): from 18 s (20 atoms, 88 k-points, 5 steps) to 33 s (40 atoms, 44 k-points, 6 steps) on 16 vCPUs (AMD EPYC), summing to 99 s.", "r²SCAN single point, 5 runs: from 7 s (8 atoms, 1,664 k-points) to 59 s (40 atoms, 96 k-points, cell with vacuum) on 16 vCPUs (AMD EPYC), summing to 2.2 min.", "r²SCAN single point, 3 runs: from 19 s (4 atoms, 3,344 k-points) to 25 s (4 atoms, 3,312 k-points) on 4 vCPUs (AMD EPYC), summing to 68 s.", "Together these used 2.4 vCPU-hours.", "These runs were for 4 cuts of its faces together."]}}